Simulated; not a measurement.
{"formula": "LaMg2Co", "space_group": "Cmcm", "property": "plasma frequency and Fermi velocity", "method": {"name": "r²SCAN", "program": "The DFT code and BoltzTraP2 26.3.1", "known_error": "In our tests on 28 metals, its plasma frequencies missed the measured ones by 13% in the median and were mostly too high, most of all in the magnets Fe and FeSn, at 1.7 and 2.6 times the measured."}, "notes": ["BoltzTraP2 interpolated the bands from 3493 irreducible k-points. The sums over the Fermi surface are at 300 K, without spin–orbit coupling. The plasma frequency is Drude's, unscreened. All electrons are taken to have one mean free path λ, which isn't calculated. Correlations that make electrons heavier are left out.", "These are the figures of the magnetic order that is given, and can change much with that order.", "The remaining notes are on the crystal's structure and ground state.", "r²SCAN puts the magnetic metals Cr, Fe and Co too low in energy beside many of their compounds, so one that has been made can seem unstable, most of all where that element is among its competing phases.", "r²SCAN can give a metal moments that are too large, or that the real one lacks, and can choose the wrong order."], "caution": "The crystal's structure or ground state is in some doubt; see the notes after the results.", "values": {"plasma_frequency_eV": 1.86, "rms_fermi_velocity_1e5_m_per_s": 2.5, "resistivity_times_mean_free_path_1e-16_ohm_m2": 38.7, "lowest_plasma_frequency_eV": 1.55, "highest_plasma_frequency_eV": 2.2, "resistivity_times_mean_free_path_along_best_axis_1e-16_ohm_m2": 30.5, "resistivity_times_mean_free_path_along_worst_axis_1e-16_ohm_m2": 51.6}, "structure": {"cell": {"a": 4.042, "b": 10.354, "c": 8.775}, "sites": [["La", "4c", 0, 0.0612, 0.25], ["Mg", "8f", 0, 0.3455, 0.053], ["Co", "4c", 0, 0.7748, 0.25]], "relaxed_in": "r²SCAN", "starting_structure": "a calculated one from the Alexandria database"}, "ground_state": {"method": "r²SCAN", "program": "dft", "energy_above_hull_meV_per_atom": 107, "magnetic_order": "antiferromagnetic"}, "notes_on_the_results": {"notes": ["The plasma frequency is 2.20 eV along a, 1.76 along b and 1.55 along c, with a root mean square of 1.86. On their own k-mesh, these sums have 0.49 states per eV and atom at the Fermi level.", "The resistivity times λ is 30.5 × 10⁻¹⁶ Ω m² along a, 39.4 along b and 51.6 along c, with a harmonic mean of 38.7.", "The remaining notes are on the crystal's structure and ground state.", "In its magnetic order, a distortion shifts atoms by up to 0.01 Å, which is averaged out in the structure that is given."]}, "run_times": {"this_property": ["r²SCAN single point with band energies, 17 runs (16 atoms, 288 k-points, spin-polarised): from 69 s (bands at 67 k-points) to 3.7 min (bands at 320 k-points) on 16 vCPUs (AMD EPYC), summing to 32 min.", "BoltzTraP2, band interpolation and Boltzmann transport, 4 runs (16 atoms, 18 bands): from 3 s (67 irreducible k-points) to 10 s (1,227 irreducible k-points) on 4 vCPUs (AMD EPYC), summing to 21 s.", "BoltzTraP2, band interpolation and Boltzmann transport (16 atoms, 18 bands, 3,493 irreducible k-points): 34 s on 32 vCPUs (AMD EPYC).", "Together these used 8.8 vCPU-hours."]}}